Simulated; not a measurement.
{"material": "amorphous SiO₂/largely crystalline HfO₂ with an oxide layer of 75% Pb and 25% Th", "family": "dipole layers between amorphous silica and largely crystalline hafnia", "design": {"dopant": "Pb", "codopant": "Th", "share": 25}, "added_cations_1e14_per_cm2": {"Pb": 5.44, "Th": 1.81}, "method": "Learned potentials made this structure. NEP89 quenched the two films, and PET-MAD relaxed them, and then, with every mass set to 25 u, melted the middle of the stack at 5000 K, held it at 3200 K for 4.5 ps, cooled it to 1400 K in 9 ps and then to 100 K, and relaxed it. r²SCAN at 500 eV (PAW, Γ point, dipole correction) then relaxed it for up to 12 steps, towards 0.12 eV/Å. Atoms tagged 0 stayed where the potentials put them, and those tagged 2 moved as one body. The undoped stacks' and crystalline oxides' values were calculated beforehand in the DFT code, with the same PAW files. A threshold shift is the vacuum step of a blank, which is the same stack with a layer of HfO₂, less this stack's.", "check_against_measurements": "This method missed its check: for six elements, differences between mean shifts were 0.32 V off, where 0.25 was allowed and predicting no change gives 0.44. That supports a large change's direction, and not its size. The other quantities are unchecked. No measured shift was compared for Pb. No measured shift was compared for Th.", "limits": "There is no silicon channel, gate metal or fixed charge, and the layer was put at the interface by hand. The potentials have no explicit long-range electrostatics. PET-MAD's energies favour large dipoles more than r²SCAN's do, so it probably exaggerates differences between layers. The slab's free faces can set its gap. The melt's height is fixed by an assumed volume for each oxide, which the added thickness mostly repeats.", "note": "This is one small glass. Its step scatters from glass to glass by 0.6 to 1.2 V, depending on the layer, so only the mean of many is a prediction. A state's shares are as the DFT code divides it among the atoms, and another division would give other shares.", "zero_of_the_shifts": "The blank only adds HfO₂ to HfO₂, which should shift nothing, yet its vacuum step lies 0.26 ± 0.05 V from that of the stack with no layer, for an unknown cause. So the zero of these shifts is unsure by about that much, and those from the blank were mostly more negative than the measured ones.", "threshold_shift_of_all_cells_V": {"mean": -0.705, "standard_error": 0.078, "cells": 128, "mean_from_the_stack_with_no_layer": -0.44}, "r2SCAN": {"vacuum_step_hafnia_less_silica_eV": -1.03, "slab_gap_eV": 3.834, "highest_filled_state_shares": {"O": 0.73, "Si": 0.03, "Hf": 0.0, "Pb": 0.23, "Th": 0.0}, "lowest_empty_state_shares": {"O": 0.38, "Si": 0.02, "Hf": 0.04, "Pb": 0.54, "Th": 0.01}, "threshold_shift_V": -0.514, "largest_force_left_eV_per_angstrom": 0.341, "dopants": {"Pb": {"effective_coordination_number": 3.4, "oxygen_bond_angstrom": 2.36, "share_of_its_oxygens_on_Si": 0.67, "share_of_its_oxygens_on_Hf": 0.33}, "Th": {"effective_coordination_number": 5.4, "oxygen_bond_angstrom": 2.347, "share_of_its_oxygens_on_Si": 0.38, "share_of_its_oxygens_on_Hf": 0.62}}, "Si_O_Si_bridges": 42, "oxygens_on_one_Si": 12, "O_O_bonds": 0}, "structure_from_the_learned_potentials": {"cell_angstrom": [10.5, 10.5, 30.0], "elements": "O Si Si Si O O O Si O O O O O O O Si O O Si Si O O Si O O Si O O Si O Si O Si O Si O O O Si O O O O O Si Si O O O Si O O O O Si O O Si O O O O O Si O Si O Si Si Si O O O O O Hf O Hf O O Hf Hf Hf Hf Hf O O O Hf O O O O Hf O Hf O O O O O O O O O O O O O Hf O Hf Hf O Hf Hf O O O O Hf Hf O O O Hf O O Hf O Hf Hf Hf O O O Hf O O O O Hf O O O Pb Pb Pb O O Pb O O O O Pb O Pb O Th Th O", "tags": "111010100110101011000100100011101000011111101111011010101000010100111010111121111111212121222221221212221222122122211111211122211122221122122121111111111111111111", "positions_angstrom": [[0.634, 9.459, 13.014], [6.032, 8.59, 10.47], [0.613, 8.125, 12.126], [6.634, 8.382, 7.636], [5.864, 3.03, 13.681], [3.826, 2.789, 8.951], [6.478, 9.449, 11.746], [9.465, 2.589, 8.403], [0.504, 2.255, 7.94], [0.448, 0.626, 15.012], [9.835, 7.943, 11.077], [0.215, 10.23, 7.897], [2.55, 5.24, 12.642], [9.564, 5.928, 6.216], [4.407, 8.65, 10.243], [0.152, 10.073, 6.262], [10.163, 3.859, 12.287], [1.861, 8.341, 11.081], [8.408, 1.641, 5.967], [4.251, 2.934, 7.411], [5.741, 6.997, 7.638], [3.234, 6.228, 10.393], [5.97, 5.375, 7.558], [7.142, 5.053, 6.495], [6.347, 6.987, 10.685], [5.689, 0.572, 6.229], [8.088, 7.968, 7.092], [10.138, 7.206, 8.527], [9.59, 2.434, 11.635], [8.876, 9.938, 14.3], [6.948, 5.522, 10.342], [8.391, 1.663, 7.602], [2.92, 2.336, 10.256], [6.766, 9.087, 9.078], [2.854, 0.858, 6.274], [1.548, 0.157, 5.602], [4.211, 0.313, 5.559], [1.665, 1.247, 10.019], [9.915, 6.661, 10.054], [6.366, 4.457, 11.428], [3.83, 1.789, 11.428], [10.197, 1.143, 12.369], [2.116, 3.698, 10.597], [4.683, 4.481, 7.112], [10.223, 0.112, 13.643], [3.62, 6.2, 13.433], [5.088, 5.534, 13.471], [9.359, 2.359, 10.035], [3.076, 2.492, 6.349], [6.21, 4.478, 13.062], [0.677, 5.775, 10.522], [6.43, 4.784, 8.994], [8.554, 5.765, 10.254], [9.149, 4.119, 8.007], [6.529, 6.572, 16.319], [2.651, 0.53, 7.885], [0.563, 6.934, 13.176], [9.586, 7.378, 6.993], [9.504, 0.503, 5.568], [8.792, 3.213, 5.568], [6.974, 1.133, 5.378], [2.167, 3.97, 15.835], [6.045, 9.573, 6.723], [3.346, 7.734, 11.038], [5.433, 1.809, 7.265], [8.686, 4.574, 6.513], [8.192, 2.628, 12.51], [8.902, 3.89, 13.377], [2.106, 5.221, 11.053], [1.196, 0.878, 8.519], [9.352, 3.583, 14.865], [10.424, 8.464, 6.096], [3.198, 5.619, 18.76], [6.807, 2.951, 18.933], [1.482, 2.752, 20.97], [8.361, 6.766, 19.117], [10.183, 1.35, 22.807], [3.145, 4.215, 20.512], [3.305, 8.171, 18.952], [10.203, 2.649, 19.047], [4.967, 1.631, 19.12], [10.194, 4.179, 20.457], [10.173, 9.267, 20.548], [6.678, 9.519, 20.501], [6.683, 5.129, 24.195], [4.862, 5.326, 20.752], [4.935, 9.081, 24.56], [4.922, 2.782, 20.836], [4.935, 7.713, 23.089], [4.906, 8.069, 20.993], [3.179, 3.878, 22.609], [6.683, 6.596, 22.801], [10.187, 3.878, 22.612], [10.183, 5.127, 24.198], [3.181, 1.349, 22.804], [8.308, 1.618, 19.165], [4.93, 3.831, 24.56], [1.436, 9.077, 24.561], [6.408, 7.614, 15.102], [10.182, 6.597, 22.805], [4.94, 0.077, 20.774], [1.435, 3.83, 24.572], [1.432, 1.02, 24.622], [8.433, 1.024, 24.621], [6.222, 4.946, 16.054], [8.43, 6.275, 24.619], [6.69, 3.876, 22.612], [4.934, 1.022, 24.614], [8.612, 0.059, 20.436], [4.934, 2.462, 23.088], [6.691, 9.126, 22.606], [1.563, 1.534, 19.25], [1.432, 7.712, 23.087], [1.432, 6.274, 24.619], [8.434, 7.714, 23.087], [1.446, 6.813, 19.035], [6.62, 5.614, 19.024], [8.475, 5.282, 20.641], [8.413, 2.773, 20.964], [1.364, 7.96, 20.791], [10.183, 10.374, 24.192], [3.248, 9.501, 20.475], [1.339, 0.025, 20.581], [10.208, 5.703, 18.858], [3.185, 6.598, 22.805], [6.686, 10.377, 24.191], [10.185, 9.126, 22.605], [6.584, 0.432, 18.965], [6.701, 4.212, 20.515], [3.036, 3.008, 18.863], [1.432, 2.465, 23.096], [8.435, 2.466, 23.094], [3.182, 10.374, 24.191], [8.438, 3.832, 24.571], [6.653, 8.14, 19.104], [1.444, 5.291, 20.602], [3.182, 5.126, 24.196], [6.687, 1.348, 22.802], [7.738, 5.034, 13.462], [4.935, 6.274, 24.622], [8.437, 9.08, 24.562], [4.989, 6.85, 19.347], [3.182, 9.126, 22.604], [5.071, 6.828, 17.197], [0.803, 0.29, 17.829], [3.461, 8.39, 16.427], [6.888, 2.696, 15.829], [5.96, 1.495, 11.634], [9.905, 8.366, 18.752], [4.916, 2.432, 17.133], [7.696, 8.083, 13.332], [3.801, 7.591, 12.61], [7.965, 6.842, 17.076], [3.303, 0.456, 18.952], [8.498, 7.99, 20.945], [0.37, 2.618, 16.239], [8.713, 0.81, 17.328], [0.788, 5.994, 15.189], [1.438, 7.487, 17.055], [9.9, 9.66, 16.706], [3.967, 4.427, 16.809], [3.144, 6.425, 14.972]]}, "structure_after_r2SCAN": {"cell_angstrom": [10.5, 10.5, 30.0], "elements": "O Si Si Si O O O Si O O O O O O O Si O O Si Si O O Si O O Si O O Si O Si O Si O Si O O O Si O O O O O Si Si O O O Si O O O O Si O O Si O O O O O Si O Si O Si Si Si O O O O O Hf O Hf O O Hf Hf Hf Hf Hf O O O Hf O O O O Hf O Hf O O O O O O O O O O O O O Hf O Hf Hf O Hf Hf O O O O Hf Hf O O O Hf O O Hf O Hf Hf Hf O O O Hf O O O O Hf O O O Pb Pb Pb O O Pb O O O O Pb O Pb O Th Th O", "tags": "111010100110101011000100100011101000011111101111011010101000010100111010111121111111212121222221221212221222122122211111211122211122221122122121111111111111111111", "positions_angstrom": [[0.583, 9.797, 12.493], [5.99, 8.617, 10.433], [0.637, 8.315, 11.902], [6.634, 8.382, 7.636], [5.745, 3.193, 13.652], [3.826, 2.789, 8.951], [6.413, 9.492, 11.701], [9.465, 2.589, 8.403], [0.504, 2.255, 7.94], [0.69, 0.555, 14.93], [9.795, 7.962, 11.006], [0.215, 10.23, 7.897], [2.491, 5.362, 12.578], [9.564, 5.928, 6.216], [4.399, 8.668, 10.072], [0.152, 10.073, 6.262], [9.999, 4.189, 12.168], [1.823, 8.406, 10.772], [8.408, 1.641, 5.967], [4.251, 2.934, 7.411], [5.741, 6.997, 7.638], [3.217, 6.233, 10.279], [5.97, 5.375, 7.558], [7.142, 5.053, 6.495], [6.32, 7.024, 10.69], [5.689, 0.572, 6.229], [8.088, 7.968, 7.092], [10.138, 7.206, 8.527], [9.596, 2.67, 11.642], [8.995, 10.202, 14.125], [6.917, 5.564, 10.327], [8.391, 1.663, 7.602], [2.91, 2.351, 10.254], [6.766, 9.087, 9.078], [2.854, 0.858, 6.274], [1.548, 0.157, 5.602], [4.211, 0.313, 5.559], [1.668, 1.254, 10.014], [9.888, 6.66, 10.03], [6.299, 4.528, 11.416], [3.82, 1.839, 11.441], [10.435, 1.623, 12.523], [2.101, 3.716, 10.595], [4.683, 4.481, 7.112], [10.39, 0.314, 13.514], [3.507, 6.412, 13.321], [4.952, 5.68, 13.43], [9.359, 2.417, 10.055], [3.076, 2.492, 6.349], [6.089, 4.628, 13.033], [0.666, 5.797, 10.466], [6.43, 4.784, 8.994], [8.52, 5.789, 10.228], [9.149, 4.119, 8.007], [6.444, 7.177, 16.064], [2.651, 0.53, 7.885], [0.757, 7.303, 13.116], [9.586, 7.378, 6.993], [9.504, 0.503, 5.568], [8.792, 3.213, 5.568], [6.974, 1.133, 5.378], [1.878, 4.629, 15.785], [6.045, 9.573, 6.723], [3.298, 7.776, 10.832], [5.433, 1.809, 7.265], [8.686, 4.574, 6.513], [8.207, 2.744, 12.57], [8.84, 4.097, 13.35], [2.093, 5.255, 10.992], [1.196, 0.878, 8.519], [9.477, 3.951, 14.796], [10.424, 8.464, 6.096], [3.07, 6.311, 18.41], [6.743, 3.607, 18.565], [1.347, 3.539, 20.632], [8.255, 7.446, 18.876], [10.097, 2.133, 22.454], [3.038, 4.968, 20.166], [3.18, 8.846, 18.584], [10.143, 3.36, 18.637], [4.835, 2.284, 18.821], [10.083, 4.892, 20.085], [10.16, 10.104, 20.138], [6.6, 10.224, 20.146], [6.597, 5.912, 23.842], [4.756, 6.048, 20.398], [4.849, 9.864, 24.207], [4.86, 3.509, 20.496], [4.849, 8.496, 22.736], [4.806, 8.808, 20.634], [3.093, 4.661, 22.256], [6.597, 7.379, 22.448], [10.101, 4.661, 22.259], [10.097, 5.91, 23.845], [3.095, 2.132, 22.451], [8.267, 2.26, 18.793], [4.844, 4.614, 24.207], [1.35, 9.86, 24.208], [6.275, 8.065, 14.735], [10.096, 7.38, 22.452], [4.827, 0.803, 20.379], [1.349, 4.613, 24.219], [1.346, 1.803, 24.269], [8.347, 1.807, 24.268], [6.158, 5.544, 15.932], [8.344, 7.058, 24.266], [6.604, 4.659, 22.259], [4.848, 1.805, 24.261], [8.48, 0.781, 20.138], [4.848, 3.246, 22.735], [6.605, 9.909, 22.253], [1.427, 2.199, 19.086], [1.346, 8.495, 22.734], [1.346, 7.057, 24.266], [8.348, 8.497, 22.734], [1.282, 7.525, 18.742], [6.518, 6.296, 18.694], [8.368, 6.006, 20.352], [8.357, 3.502, 20.577], [1.297, 8.744, 20.434], [10.097, 11.157, 23.839], [3.143, 10.192, 20.132], [1.378, 0.826, 20.548], [10.088, 6.304, 18.506], [3.099, 7.381, 22.452], [6.6, 11.16, 23.838], [10.099, 9.909, 22.252], [6.499, 1.115, 18.59], [6.604, 4.889, 20.15], [2.967, 3.674, 18.596], [1.346, 3.248, 22.743], [8.349, 3.25, 22.741], [3.096, 11.156, 23.838], [8.352, 4.615, 24.218], [6.566, 8.824, 18.771], [1.333, 6.059, 20.276], [3.096, 5.909, 23.843], [6.601, 2.131, 22.448], [7.614, 5.167, 13.467], [4.849, 7.057, 24.269], [8.351, 9.863, 24.209], [4.879, 7.56, 19.008], [3.096, 9.908, 22.251], [4.994, 7.516, 16.893], [0.244, 0.69, 18.31], [3.309, 8.961, 16.031], [6.802, 3.228, 15.845], [5.924, 1.6, 11.752], [9.858, 8.834, 18.526], [4.765, 3.014, 16.824], [7.771, 8.311, 13.163], [3.721, 7.73, 12.412], [7.889, 7.6, 16.762], [3.109, 1.124, 18.58], [8.396, 8.761, 20.597], [0.49, 2.893, 15.996], [8.681, 1.425, 16.948], [0.504, 6.449, 15.16], [1.219, 8.228, 16.713], [9.748, 10.063, 16.536], [3.856, 5.064, 16.548], [3.076, 6.796, 14.838]]}, "run_times": ["melt and quench of 2 cells with the learned potential PET-MAD, 64 runs (162 atoms): 2,107 to 6,017 s each on 4 vCPUs (AMD EPYC, Intel Xeon).", "r²SCAN relaxation, 128 runs (162 atoms): 150 to 1,161 s each on 16 vCPUs (AMD EPYC, Intel Xeon).", "HSE06 single point, 4 runs (162 atoms): 513 to 1,019 s each on 16 vCPUs (AMD EPYC, Intel Xeon)."]}